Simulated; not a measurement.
{"formula": "IrSiS", "space_group": "P2_1/c", "property": "Seebeck coefficient against doping and temperature", "of": {"carriers": "electrons"}, "method": {"name": "Boltzmann equation at a constant relaxation time, on HSE06's bands with spin–orbit coupling, as our own script fitted them to its levels and r²SCAN's", "program": "The DFT code and BoltzTraP2 26.3.1", "known_error": "In our only tests with gaps over 1 eV in r²SCAN, on three oxides and TiCoSb, whose gaps reach 2.2 eV, it fell short of all 14 measured coefficients, typically by a third."}, "notes": ["BoltzTraP2 interpolated the bands from 574 k-points that symmetry leaves distinct, and misses further points near the edges by about 1 meV.", "Each mass is that of one parabolic band with as many electrons and the same conductivity or Seebeck coefficient.", "The values without an axis are for grains of all orientations side by side. In so low a symmetry the axes are the conductivity's principal ones, which are found anew at each doping and temperature.", "While one sign of carrier conducts, the coefficient depends on how the relaxation time changes with energy, and not on its length. The second set of values has scattering in proportion to the density of states, which in doped crystals missed measurements by more, nearly always falling short, and sometimes had the wrong sign.", "The highest power factor is sought among the dopings of 10¹⁷ to 10²¹ per cm³ that give the coefficient the carriers' own sign, and leave the Fermi level within 0.5 eV of the gap.", "Doping only moves the Fermi level in the static crystal's bands, which is crude at 10²¹ per cm³. Phonon drag and polarons are left out, and whether the crystal can be so doped or so heated isn't calculated.", "The remaining notes are on the crystal's structure and ground state.", "The gap in r²SCAN is typically 20 to 30% too narrow, by our tests."], "caution": "Some of these results are doubtful; see the notes after them.", "values": {"net_doping_per_cm3": [1e+18, 1e+19, 1e+20, 1e+21], "seebeck_coefficient_microvolt_per_K": {"300 K": [-628, -430, -238, -78], "600 K": [-710, -512, -315, -129], "900 K": [-752, -553, -355, -162]}, "seebeck_coefficient_with_scattering_by_density_of_states_microvolt_per_K": {"300 K": [-564, -368, -182, -58], "600 K": [-664, -466, -272, -101], "900 K": [-713, -515, -318, -131]}, "seebeck_coefficient_by_axis_microvolt_per_K": {"best conducting": {"300 K": [-634, -436, -244, -81], "600 K": [-715, -517, -320, -131], "900 K": [-753, -555, -357, -162]}, "second": {"300 K": [-620, -422, -228, -80], "600 K": [-709, -511, -315, -136], "900 K": [-758, -559, -362, -173]}, "third": {"300 K": [-625, -428, -234, -68], "600 K": [-700, -502, -305, -118], "900 K": [-740, -542, -344, -151]}}, "conductivity_over_relaxation_time_1e18_per_ohm_m_s": {"300 K": [0.029, 0.29, 2.8, 24], "600 K": [0.025, 0.24, 2.4, 21], "900 K": [0.021, 0.21, 2.1, 19]}, "conductivity_over_relaxation_time_by_axis_1e18_per_ohm_m_s": {"best conducting": {"300 K": [0.045, 0.45, 4.5, 40], "600 K": [0.04, 0.4, 4.0, 36], "900 K": [0.035, 0.35, 3.5, 32]}, "second": {"300 K": [0.022, 0.22, 2.1, 16], "600 K": [0.018, 0.18, 1.7, 15], "900 K": [0.015, 0.15, 1.5, 14]}, "third": {"300 K": [0.02, 0.19, 1.9, 15], "600 K": [0.016, 0.16, 1.5, 13], "900 K": [0.013, 0.13, 1.3, 11]}}, "undoped_seebeck_coefficient_microvolt_per_K": {"900 K": 340}, "undoped_seebeck_coefficient_with_scattering_by_density_of_states_microvolt_per_K": {"900 K": 759}, "undoped_seebeck_coefficient_by_axis_microvolt_per_K": {"best conducting": {"900 K": 216}, "second": {"900 K": 411}, "third": {"900 K": 438}}, "undoped_conductivity_over_relaxation_time_1e18_per_ohm_m_s": {"900 K": 0.00026}, "undoped_conductivity_over_relaxation_time_by_axis_1e18_per_ohm_m_s": {"best conducting": {"900 K": 0.00031}, "second": {"900 K": 0.00025}, "third": {"900 K": 0.00022}}, "undoped_carriers_of_each_sign_per_cm3": {"900 K": 4300000000000000.0}, "fermi_level_above_the_conduction_band_bottom_eV": {"300 K": [-0.12, -0.06, 0.0, 0.11], "600 K": [-0.3, -0.19, -0.06, 0.09], "900 K": [-0.51, -0.33, -0.15, 0.06]}, "conductivity_mass_in_electron_masses": {"300 K": [0.97, 0.98, 1.0, 1.2], "600 K": [1.1, 1.2, 1.2, 1.3], "900 K": [1.3, 1.3, 1.3, 1.5]}, "seebeck_mass_in_electron_masses": {"300 K": [2.8, 2.8, 2.9, 2.7], "600 K": [2.7, 2.7, 2.7, 2.5], "900 K": [2.5, 2.5, 2.4, 2.3]}, "highest_power_factor_over_relaxation_time_1e10_W_per_m_K2_s": {"300 K": 19, "600 K": 38, "900 K": 50}, "doping_at_that_power_factor_per_cm3": {"300 K": 3e+20, "600 K": 6e+20, "900 K": 8e+20}, "seebeck_coefficient_at_that_power_factor_microvolt_per_K": {"300 K": -151, "600 K": -171, "900 K": -178}, "gap_of_these_bands_eV": 1.75}, "structure": {"cell": {"a": 5.861, "b": 5.896, "c": 5.954, "beta": 111.6}, "sites": [["Ir", "4e", 0.2283, 0.005, 0.2079], ["Si", "4e", 0.1606, 0.1304, 0.8164], ["S", "4e", 0.3392, 0.6126, 0.1355]], "relaxed_in": "r²SCAN", "starting_structure": "a guess, made by putting other elements into another crystal's structure, and relaxing or resizing it with learned potentials"}, "ground_state": {"method": "r²SCAN", "program": "dft", "energy_above_hull_meV_per_atom": 0, "magnetic_order": "none"}, "notes_on_the_results": {"notes": ["The bands are r²SCAN's, corrected by a fit to HSE06's own levels at 40 k-points. Near the edges the fit misses a point that is left out of it by about 6 meV, on average.", "The bands have a gap of 1.75 eV, against a gap of 1.21 eV in r²SCAN with spin–orbit coupling.", "Within 0.3 eV of their bottom, the conduction bands have minima at Γ (one valley), at a point near k = (0.11, 0.4, −0.39) (4 valleys, 0.01 eV higher) and at a point near k = (0.04, 0.5, −0.36) (2 valleys, 0.20 eV higher). Here k is in the reciprocal axes of the conventional cell. Valleys with a barrier of under 15 meV between them count as one.", "The undoped values hang on the gap, and the coefficient above all on the assumption that electrons and holes have the same relaxation time. At 900 K they hold only for a perfect crystal, since a real one's defects can outnumber so few carriers. At 900 K the coefficient can be tens of μV/K off, since the sums count no state over 18 kT from the Fermi level. At 300 and 600 K the gap is too wide for the sums to give them."]}, "run_times": {"this_property": ["r²SCAN+SOC single point with band energies, 9 runs (12 atoms, 48 k-points): from 9 s (bands at 4 k-points) to 35 s (bands at 132 k-points) on 16 vCPUs, summing to 3.2 min.", "Gaussian-process model of a hybrid's correction to the bands, 3 runs: 1 to 2 s each on 4 vCPUs (AMD EPYC), summing to 5 s.", "HSE06+SOC single point with band energies, 2 runs (12 atoms, 3×3×3 k-mesh, light settings): 87 s (bands at 12 k-points) and 1.8 min (bands at 18 k-points) on 16 vCPUs (AMD EPYC).", "BoltzTraP2, band interpolation and Boltzmann transport (12 atoms, 9 bands, 574 irreducible k-points): 7 s on 4 vCPUs (AMD EPYC).", "BoltzTraP2, band interpolation and search for valleys (12 atoms, 9 bands, 574 irreducible k-points): 4 s on 4 vCPUs (AMD EPYC).", "Together these used 1.7 vCPU-hours."]}}